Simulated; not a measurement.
{"formula": "Ru2TiSn", "space_group": "Fm-3m", "property": "relaxed structure and ground state", "method": {"name": "MS2", "program": "VASP 6.6.1", "in_general": "The crystal is relaxed with density functional theory in VASP, a plane-wave PAW code, using MS2, a meta-GGA functional, with spin. DFT starts from a learned potential's guess (PET-MAD or PET-OMat) where that lies near the starting structure, and from the starting structure too where the guess goes far. A few collinear magnetic orders are tried wherever a moment survives, and the relaxation keeps the starting symmetry unless such an order lowers it. All this is at 0 K, for perfectly ordered crystals, without zero-point energy, spin–orbit coupling, a Hubbard U or long-range dispersion forces. VASP gives the energies, forces and stresses, and our own optimiser moves the atoms and the cell, with the stress corrected for the finite cutoff. In our tests, runs on one structure settled in states up to 0.17 eV per atom apart, and volumes were up to 8% too small."}, "structure": {"cell": {"a": 6.235}, "sites": [["Ru", "8c", 0.25, 0.25, 0.25], ["Ti", "4a", 0, 0, 0], ["Sn", "4b", 0.5, 0.5, 0.5]], "relaxed_in": "MS2", "starting_structure": "a calculated one from the Materials Cloud three-dimensional crystals database, as copied in the data set Massive Atomic Diversity", "before_relaxation": {"space_group": "Fm-3m", "cell": {"a": 6.216}, "sites": [["Ru", "8c", 0.25, 0.25, 0.25], ["Ti", "4a", 0, 0, 0], ["Sn", "4b", 0.5, 0.5, 0.5]]}}, "values": {"volume_Å3_per_atom": 15.15, "density_g_per_cm3": 10.1, "formation_energy_eV_per_atom": -0.708, "band_gap_eV": 0.33, "least_direct_gap_eV": 0.47, "magnetic_order": "none"}, "notes_on_the_results": {"notes": ["Relaxed Ru₂TiSn: space group Fm-3m, 4 atoms in the primitive cell, 15.15 Å³ per atom, 10.10 g/cm³", "Neighbours: Ru has 4 Sn at 2.70 Å, 4 Ti at 2.70 Å and 6 Ru at 3.12 Å. Ti has 8 Ru at 2.70 Å and 6 Sn at 3.12 Å. Sn has 8 Ru at 2.70 Å and 6 Ti at 3.12 Å.", "Formation energy: −0.708 eV per atom, from hcp Ru (space group P6_3/mmc), hcp Ti (space group P6_3/mmc) and white Sn (space group I4_1/amd; MS2 puts this form 43 meV per atom lower than grey Sn).", "Magnetism: no moments survive from a start with parallel spins.", "Band gap (MS2): 0.33 eV, indirect, from Γ to X. The least direct gap is 0.47 eV, at Γ."]}, "run_times": {"this_calculation": ["VASP, MS2 single point, 3 runs (4 atoms): from 39 s (4×4×4 k-mesh, spin-polarised, light settings) to 57 s (8×8×8 k-mesh) on 4 vCPUs (AMD EPYC), summing to 2.3 min.", "The learned potential PET-OMat, finite-difference Hessian to precondition DFT's relaxation (4 atoms): 8 s on 4 vCPUs (Intel Xeon).", "VASP, MS2 relaxation (4 atoms, 6×6×6 k-mesh, 3 steps): 2.0 min on 4 vCPUs (AMD EPYC).", "VASP, MS2 single point with band energies (4 atoms, 7×7×7 k-mesh, bands at 78 k-points): 3.1 min on 4 vCPUs (AMD EPYC).", "Together these used 31 vCPU-minutes."]}}